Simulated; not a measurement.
{"series": "Permittivity and gap: anatase TiO₂ with 1 Gd for Ti in 16 formula units, made neutral, in the lowest arrangement found, stress-free", "what_changes": "what makes it neutral", "about": "These values are gathered from the members' own records, and the series may have further members that aren't given here. A pair of members is compared in the methods that have both. The methods disagree on it if two put it in opposite orders, each by more than any stated margin, and it's otherwise too close to tell if one is within that margin. Signs are counted likewise. A percentage is null where the mean size is within the margin. Agreement between methods doesn't show that they're right.", "quantities": [{"quantity": "1000 over the mean static permittivity", "methods_and_checks": ["DFT in VASP at 0 K, in small ordered cells, from structures that the learned potential PET-MAD proposed. Each functional has its own relaxations. A ferroelectric cell's permittivity is that of one frozen domain. So a dopant or strain that makes it more polar can lower it here, and yet raise it at room temperature, by bringing the Curie point nearer. No such permittivity has a check against measurements. Of the checks against measurements that bear on such cells, r²SCAN+rVV10 passed 1 and missed 3, as the members' records say. It missed the check of changes with doping and alloying. A doped cell is one arrangement in one shape of cell, either of which can decide the sign of a change."], "members": [{"member": "1 F for O", "note": "By formal charges, its ions' shifts give a polarisation in µC/cm² of 2.2 in r²SCAN+rVV10, 2.3 in PBEsol and 2.6 in the LDA. Its own record lists a doubt.", "r²SCAN+rVV10": 21.3, "PBEsol": 19.5, "LDA": 16.2}, {"member": "1 Ta for Ti", "note": "By formal charges, its ions' shifts give a polarisation in µC/cm² of 3 in r²SCAN+rVV10, 3.2 in PBEsol and 3.2 in the LDA. Its own record lists a doubt.", "r²SCAN+rVV10": 21.9, "PBEsol": 20.2, "LDA": 17.9}, {"member": "1 interstitial H", "note": "By formal charges, its ions' shifts give a polarisation in µC/cm² of 0.2 in r²SCAN+rVV10, 0.8 in PBEsol and 1.7 in the LDA. Its own record lists a doubt.", "r²SCAN+rVV10": 22.3, "PBEsol": 20.1, "LDA": 23.2}], "agreement": {"margin": 0.4, "all methods": {"on_each_member's_sign": {"agree": 3, "disagree": 0}, "on_each_pair's_order": {"agree": 2, "disagree": 0, "too_close_to_tell": 1}}, "PBEsol against r²SCAN+rVV10": {"on_each_member's_sign": {"agree": 3, "disagree": 0}, "on_each_pair's_order": {"agree": 2, "disagree": 0, "too_close_to_tell": 1}, "mean_difference": -1.9, "mean_absolute_difference_as_percent_of_the_mean_size": 8.7, "mean_absolute_difference_in_changes_between_members_as_percent_of_their_mean_size": 50.0}, "LDA against r²SCAN+rVV10": {"on_each_member's_sign": {"agree": 3, "disagree": 0}, "on_each_pair's_order": {"agree": 2, "disagree": 0, "too_close_to_tell": 1}, "mean_difference": -2.73, "mean_absolute_difference_as_percent_of_the_mean_size": 15.3, "mean_absolute_difference_in_changes_between_members_as_percent_of_their_mean_size": 600.0}}}, {"quantity": "the permittivity between fields of ±1 MV/cm along the most polarisable axis", "methods_and_checks": ["DFT in VASP at 0 K, in small ordered cells, from structures that the learned potential PET-MAD proposed. Each functional has its own relaxations. Of the checks against measurements that bear on such cells, r²SCAN+rVV10 passed none and missed 1, as the members' records say. A doped cell is one arrangement in one shape of cell, either of which can decide the sign of a change."], "members": [{"member": "1 F for O", "note": "The field switches it in r²SCAN+rVV10. Its own record lists a doubt.", "r²SCAN+rVV10": 92.8, "PBEsol": 68.1, "LDA": 75.6}, {"member": "1 Ta for Ti", "note": "The field switches it in r²SCAN+rVV10 and PBEsol. Its own record lists a doubt.", "r²SCAN+rVV10": 81.2, "PBEsol": 86.1, "LDA": 72.1}, {"member": "1 interstitial H", "note": "Its own record lists a doubt.", "r²SCAN+rVV10": 53.8, "PBEsol": 60.2, "LDA": 46.1}], "agreement": {"margin": 2.2, "all methods": {"on_each_member's_sign": {"agree": 3, "disagree": 0}, "on_each_pair's_order": {"agree": 2, "disagree": 1}}, "PBEsol against r²SCAN+rVV10": {"on_each_member's_sign": {"agree": 3, "disagree": 0}, "on_each_pair's_order": {"agree": 2, "disagree": 1}, "mean_difference": -4.47, "mean_absolute_difference_as_percent_of_the_mean_size": 15.8, "mean_absolute_difference_in_changes_between_members_as_percent_of_their_mean_size": 79.7}, "LDA against r²SCAN+rVV10": {"on_each_member's_sign": {"agree": 3, "disagree": 0}, "on_each_pair's_order": {"agree": 3, "disagree": 0}, "mean_difference": -11.3, "mean_absolute_difference_as_percent_of_the_mean_size": 14.9, "mean_absolute_difference_in_changes_between_members_as_percent_of_their_mean_size": 24.4}}}, {"quantity": "the gap, in eV", "methods_and_checks": ["DFT in VASP at 0 K, in small ordered cells, from structures that the learned potential PET-MAD proposed. Each functional has its own relaxations, but for the hybrids and any G₀W₀, which are on the r²SCAN+rVV10 structures. Of the checks against measurements that bear on such cells, HSE06 passed 1 and missed none, as the members' records say. A doped cell is one arrangement in one shape of cell, either of which can decide the sign of a change."], "members": [{"member": "1 F for O", "note": "Its own record lists a doubt.", "r²SCAN+rVV10": 2.54, "PBEsol": 2.15, "LDA": 2.14, "HSE06": 3.7, "dielectric-dependent hybrid": 3.6}, {"member": "1 Ta for Ti", "note": "Its own record lists a doubt.", "r²SCAN+rVV10": 2.54, "PBEsol": 2.16, "LDA": 2.13, "HSE06": 3.69, "dielectric-dependent hybrid": 3.6}, {"member": "1 interstitial H", "note": "Its own record lists a doubt.", "r²SCAN+rVV10": 2.56, "PBEsol": 2.18, "LDA": 2.18, "HSE06": 3.71, "dielectric-dependent hybrid": 3.62}], "agreement": {"margin": 0.02, "all methods": {"on_each_member's_sign": {"agree": 3, "disagree": 0}, "on_each_pair's_order": {"agree": 0, "disagree": 0, "too_close_to_tell": 3}}, "PBEsol against r²SCAN+rVV10": {"on_each_member's_sign": {"agree": 3, "disagree": 0}, "on_each_pair's_order": {"agree": 0, "disagree": 0, "too_close_to_tell": 3}, "mean_difference": -0.383, "mean_absolute_difference_as_percent_of_the_mean_size": 15.1, "mean_absolute_difference_in_changes_between_members_as_percent_of_their_mean_size": null}, "LDA against r²SCAN+rVV10": {"on_each_member's_sign": {"agree": 3, "disagree": 0}, "on_each_pair's_order": {"agree": 0, "disagree": 0, "too_close_to_tell": 3}, "mean_difference": -0.397, "mean_absolute_difference_as_percent_of_the_mean_size": 15.6, "mean_absolute_difference_in_changes_between_members_as_percent_of_their_mean_size": null}, "HSE06 against r²SCAN+rVV10": {"on_each_member's_sign": {"agree": 3, "disagree": 0}, "on_each_pair's_order": {"agree": 0, "disagree": 0, "too_close_to_tell": 3}, "mean_difference": 1.15, "mean_absolute_difference_as_percent_of_the_mean_size": 45.3, "mean_absolute_difference_in_changes_between_members_as_percent_of_their_mean_size": null}, "dielectric-dependent hybrid against r²SCAN+rVV10": {"on_each_member's_sign": {"agree": 3, "disagree": 0}, "on_each_pair's_order": {"agree": 0, "disagree": 0, "too_close_to_tell": 3}, "mean_difference": 1.06, "mean_absolute_difference_as_percent_of_the_mean_size": 41.6, "mean_absolute_difference_in_changes_between_members_as_percent_of_their_mean_size": null}}}]}